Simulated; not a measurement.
{"formula": "LiPmS2", "space_group": "R-3m", "property": "refractive index and optical absorption", "method": {"name": "r²SCAN by independent particles, moved to HSE06's gap, without excitons, local fields, phonons or spin–orbit coupling", "program": "our DFT code", "known_error": "We have no test with 4f electrons held in the core, and in our tests on 54 other crystals with direct gaps over 1.2 eV, it missed the refractive index measured below the gap by 3% on average."}, "notes": ["The 4f electrons of Pm are held in the core, so every transition from or to them is missing, and the real crystal can absorb light below these onsets.", "The onsets share the error of HSE06's gap. In our tests on six semiconductors with 4f electrons in the core, HSE06's gap was narrower than the measured one, mostly an edge of absorption, by 0.35 eV on average and by up to 0.6.", "Coordinates of k are in the reciprocal axes of the conventional cell.", "The remaining notes are on the crystal's structure and ground state.", "Pm is calculated as trivalent, with its 4f electrons held in the core, so their moment and levels are left out. Its PAW file is pslibrary's, regenerated with an added f projector that was set by agreement with VASP.", "The gap in r²SCAN is usually too narrow, but the 4f levels that are left out, above all Pr's and Tb's, can really lie inside a wide gap, and make the real one narrower still."], "caution": "The crystal's structure or ground state is in some doubt; see the notes after the results.", "structure": {"cell": {"a": 4.027, "c": 18.642}, "sites": [["Li", "3a", 0, 0, 0], ["Pm", "3b", 0, 0, 0.5], ["S", "6c", 0, 0, 0.2516]], "relaxed_in": "r²SCAN", "starting_structure": "a calculated one from the Alexandria database"}, "values": {"refractive_index_at_long_wavelengths": 2.35, "electronic_permittivity": 5.5, "refractive_index_at_589_nm": 2.48, "refractive_index_at_589_nm_by_polarisation": {"across c": 2.52, "along c": 2.4}, "birefringence_at_long_wavelengths": 0.099, "birefringence_at_589_nm": 0.118, "abbe_number": 13, "onset_of_direct_absorption_at_1_per_μm_eV": 3.58, "onset_above_band_gap_eV": 0.93, "onset_of_direct_absorption_at_10_per_μm_eV": 3.64, "direct_absorption_at_589_nm_per_μm": 0, "efficiency_of_an_ideal_solar_cell_0.5_μm_thick_by_direct_absorption_percent": 0.7}, "ground_state": {"method": "r²SCAN", "program": "our DFT code", "energy_above_hull_meV_per_atom": 4, "magnetic_order_without_4f_moments": "none"}, "notes_on_the_results": {"notes": ["Every transition is moved up by 0.58 eV, which makes the least direct gap 3.58 eV, as in HSE06. The band gap in HSE06 is 2.65 eV, and without phonons nothing is absorbed between the two.", "The transition across r²SCAN's least direct gap, at the zone-boundary point k = (0, 0.5, 1), is allowed: its Kane energy 2|p|²/m is 2.10 eV, as a mean over polarisations (1.0 across c and 4.3 along c).", "Up to 11 eV, the mean ε₂, smoothed by 0.1 eV, has peaks of 8.5 at 4.4 eV and 11 at 6.9 eV.", "Sunlight (AM1.5G) offers 4.5 mA/cm² above the band gap of 2.65 eV, of which a film 500 nm thick on a mirror, with no reflection at its front, absorbs 0.3 by direct transitions. With only the radiative loss of a perfect absorber with that gap, a film's efficiency would be 0.7%. With so indirect a gap a real film also absorbs with a phonon's help, as silicon does, and could be far more efficient.", "The remaining notes are on the crystal's structure and ground state.", "Learned potentials relaxed some other structures of this formula and put them higher, and DFT didn't calculate them, so one may still be lower."]}, "run_times": {"this_property": ["Our DFT code, HSE06 single point with band energies (4 atoms, 108 k-points, bands at 1 k-point): 27 s on 16 vCPUs (Intel Xeon).", "Our DFT code, r²SCAN single point with independent-particle optics (4 atoms, 196 k-points, 36 bands, k·p interpolation between the k-points): 29 s on 4 vCPUs (Intel Xeon).", "Our DFT code, r²SCAN single point with independent-particle optics (4 atoms, 196 k-points, 1 k-point for the optics, 14 empty bands): 8 s on 4 vCPUs (Intel Xeon).", "Together these used 9.7 vCPU-minutes."]}}